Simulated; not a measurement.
{"formula": "InAl2Sb3", "space_group": "Cc", "property": "point defect", "of": {"defect": "Sb on Al's site", "site": ["Al", "4a", 0.0006, 0.4171, 1.0001]}, "method": {"name": "HSE06 supercell at one k-point, with the atoms held where r²SCAN+rVV10 left them after a search in PBEsol, and corrected for its size", "program": "VASP 6.6.1, with our DFT code for the band gap and the permittivities, and pydefect 0.10.1 for the correction", "known_error": "This sort of defect wasn't checked systematically, but donors' levels deeper than 0.1 eV were 0.3 eV from measured ones on average, and anion vacancies' 0.5 eV."}, "notes": ["Charges from +2 to −4 were calculated, in a supercell of 48 atoms whose images lie 11.7 Å apart. There, at one mean-value k-point, away from Γ, VASP relaxed 31 defect structures with PBEsol, and then, with r²SCAN+rVV10, the best at each charge that the defect held. A relaxation stops, often at its first step in the second functional, once it is predicted to gain under 4 meV more in the first or 8 meV in the second, and that gain is counted. One that runs out of steps may have up to 50 meV left. The size correction (after Kumagai and Oba) uses a static permittivity of 12.8 to 12.9 by axis. Of two sites it is on the one that is lowest at a charge of +2, by 0.03 eV in PBEsol. Its other charges were started only there, and on another site its levels may differ.", "Only the nearest neighbours are listed, so longer bonds may be left out.", "The remaining notes are on the crystal's structure and ground state.", "The gap in r²SCAN+rVV10 is typically 20 to 30% too narrow, by our tests.", "With spin–orbit coupling a gap in r²SCAN+rVV10 is usually too narrow, so it needn't be nearer the real one than the gap without."], "caution": "Some of these results are doubtful; see the notes after them.", "structure": {"cell": {"a": 7.675, "b": 13.308, "c": 7.675, "beta": 109.31}, "sites": [["In", "4a", 0, 0.0856, 0], ["Al", "4a", 0.0003, 0.253, 0.5006], ["Al", "4a", 0.0006, 0.4171, 1.0001], ["Sb", "4a", 0.1111, 0.4177, 0.3686], ["Sb", "4a", 0.1311, 0.2583, 0.8701], ["Sb", "4a", 0.1344, 0.0909, 0.3869]], "relaxed_in": "r²SCAN+rVV10", "starting_structure": "a calculated one from the Alexandria database"}, "values": {"host_band_gap_eV": 1.62, "stable_charges": [2, 1, 0, -1], "transition_levels": [{"charges": "+2/+1", "above_valence_band_eV": 0.6, "below_conduction_band_eV": 1.02}, {"charges": "+1/0", "above_valence_band_eV": 1.0, "below_conduction_band_eV": 0.62}, {"charges": "0/-1", "above_valence_band_eV": 1.54, "below_conduction_band_eV": 0.08}]}, "ground_state": {"method": "r²SCAN+rVV10", "program": "our DFT code", "energy_above_hull_meV_per_atom": 1, "magnetic_order": "none"}, "notes_on_the_results": {"notes": ["VASP then ran HSE06 on six of the defect's structures and on the perfect cell, with the atoms held. Those are the states that were stable in r²SCAN or might become so, and the hybrid hasn't tested any other charge. The valence-band top is the perfect cell's highest level, moved by r²SCAN's step from its k-point to the true top, and the gap of 1.6 eV is HSE06's by our DFT code. These values leave out spin–orbit coupling, which narrows the ground state's gap by 0.21 eV.", "As the Fermi level rises through the gap, the defect's charge goes from +2 to +1, then 0, then −1. (+2/+1) lies 0.60 eV above the valence-band top and 1.02 eV below the conduction-band bottom. (+1/0) lies 1.00 eV above the valence-band top and 0.62 eV below the conduction-band bottom. (0/−1) lies 1.54 eV above the valence-band top and 0.08 eV below the conduction-band bottom.", "Counting from the valence-band top, the study from r²SCAN+rVV10's energies, in the same gap, has (+2/+1) at 0.50 eV; (+1/0) at 0.90 eV; (0/−1) at 1.41 eV; (−1/−2) at 1.57 eV.", "At a charge of +2, it has 4 Sb at 2.83 to 2.86 Å, where Al had 4 Sb at 2.67 Å. At a charge of +1, with one unpaired electron and 81% of the atoms' spin on five Sb, it has 4 Sb at 2.88 to 2.92 Å, where Al had 4 Sb at 2.67 Å. At a charge of 0, it has 3 Sb at 2.83 Å and 2 Al at 3.25 to 3.38 Å, where Al had 4 Sb at 2.67 Å (of which 1 Sb is now 3.88 Å away), and lies 1.6 Å off the site. At a charge of −1, with one unpaired electron and 40% of the atoms' spin on one Sb, it has 3 Sb at 2.85 to 2.92 Å and 1 Al at 3.30 Å, where Al had 4 Sb at 2.67 Å (of which 1 Sb is now 3.62 Å away), and lies 1.4 Å off the site.", "The level (0/−1) lies so near the conduction-band bottom that the charge −1 may not be stable."]}, "run_times": {"this_property": ["Our DFT code, r²SCAN single point, 2 runs (12 atoms): 11 s (3×3×3 k-mesh) and 29 s (5×5×5 k-mesh) on 4 vCPUs (AMD EPYC).", "Our DFT code, r²SCAN single point with band energies (12 atoms, 3×3×3 k-mesh, bands at 72 k-points): 20 s on 16 vCPUs (AMD EPYC).", "Our DFT code, r²SCAN single point with band energies, 3 runs (12 atoms): from 13 s (3×3×3 k-mesh, bands at 8 k-points) to 20 s (4×4×4 k-mesh, bands at 4 k-points) on 4 vCPUs (AMD EPYC), summing to 53 s.", "Our DFT code, HSE06 single point with band energies (12 atoms, 36 k-points, bands at 2 k-points): 2.5 min on 16 vCPUs (AMD EPYC).", "Our DFT code, r²SCAN DFPT Γ-point phonons, permittivity and Born charges with their ground state (12 atoms, 4×4×4 k-mesh, 6×6×6 k-mesh for the density and further k-points of its own for the field's response): 7.3 min on 16 vCPUs (AMD EPYC).", "pydefect, finite-size charge corrections, 37 runs: 2 to 3 s each on 4 vCPUs (AMD EPYC), summing to 94 s.", "Its runs, timed or not, include those on the perfect crystal, and the semilocal search for the defect's structures."]}}